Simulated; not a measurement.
{"material": "amorphous Al₅₁Ti₃₆Hf₁₃ oxide", "family": "amorphous high-κ oxides", "design": {"base": "Al", "second": "Hf", "second_percent": 13, "third": "Ti", "third_percent": 36, "fourth": null, "fourth_percent": 0, "nitrogen": 0}, "nominal_atomic_percent": {"Al": 18.58, "Hf": 4.74, "O": 63.57, "Ti": 13.11}, "method": "One cell of this glass, which learned potentials quenched from the melt and DFT then relaxed. One cell's values scatter about the glass's. Springs kept the hot anions from pairing. So fast a quench leaves more disorder than a real glass has, and the composition may really crystallise or unmix. VASP then calculated the cells in r²SCAN+rVV10 at one k-point, without spin. A cell counts as relaxed if no force is over 0.15 eV/Å. A learned potential proposes how the ions follow a strain or a field, and directions in which it slides are pinned. That can leave one cell's modulus a fifth too high. The moduli are Voigt's averages, an upper bound. Neighbours are counted within 1.32 times the cation's usual distance to its three nearest anions, and their means are over the cations. The mean bond length averages each kind of bond's median. The formation energy is from the elements' crystals and molecules, whose runs had their own cutoff and k-meshes, with no correction. The electrons' responses are plain r²SCAN's. The spectrum is of independent electrons on a finer mesh, with the empty bands raised by HSE06's shift. Tauc's line is fitted where α is 30,000 to 200,000 per cm, and no gap is given where it ends well below the cells' lowest transitions. The index is at 633 nm, from ε∞ in a finite field, with that spectrum's dispersion.", "check_against_measurements": {"summary": "Against measurements on dense films and bulk glasses of oxides and oxynitrides, this method's mean error, and its root-mean-square error in a change, were: density 1% low and 5% (45 cases); Young's modulus 18% low and 21% (29 cases); index 1% high and 3% (34 cases); dielectric constant κ 3% low and 37% (76 cases); Tauc gap 13% low and 23% (31 cases, and 1 with no value). Over amorphous materials of all sorts, they were 1% high and 2% for 50 bond lengths, and 1% high and 13% for 53 coordination numbers. No formation energy or thermal conductivity was compared.", "properties": {"density": {"bar": "met", "least_change_taken_as_resolved": "12%"}, "Young's modulus": {"bar": "missed, with an error in a change of 21% (23% among films), against a bar of 11% and 64% for predicting no change", "least_change_taken_as_resolved": "26%"}, "refractive index": {"bar": "missed, with an error in a change of 4.1% among films, against a bar of 3.5% and 19% for predicting no change", "least_change_taken_as_resolved": "7%"}, "dielectric constant κ": {"bar": "missed, with an error in a change of 37% (45% among films), against a bar of 15% and 90% for predicting no change", "least_change_taken_as_resolved": "57%"}, "Tauc gap": {"bar": "missed, with an error in a change of 23%, against a bar of 9% and 39% for predicting no change", "least_change_taken_as_resolved": "26%"}, "mean bond length": {"bar": "missed, with an error in a change of 2.7% among films, against a bar of 2% and 22% for predicting no change", "least_change_taken_as_resolved": "4%"}, "mean coordination number": {"bar": "missed, with an error in a change of 13% (15% among films), against a bar of 10% and 69% for predicting no change", "least_change_taken_as_resolved": "17%"}}}, "atoms_in_the_cell": {"Al": 18, "Hf": 5, "O": 63, "Ti": 13}, "density_g_per_cm3": 4.343, "youngs_modulus_gpa": 116.737, "mean_coordination": 5.111, "mean_bond_length_angstrom": 1.899, "formation_energy_ev_per_atom": -3.319, "static_dielectric_constant": 13.226, "refractive_index": 1.978, "tauc_gap_ev": 4.48, "bulk_modulus_gpa": 96.889, "shear_modulus_gpa": 44.927, "electronic_dielectric_constant": 3.773, "hse06_gap_between_levels_at_gamma_ev": 4.383, "failures": [], "structure_from_the_learned_potential": {"cubic_cell_side_angstrom": 10.497, "positions_angstrom": {"Al": [[4.381, 10.34, 0.928], [9.747, 9.499, 6.258], [2.734, 2.44, 6.699], [4.279, 4.308, 2.117], [9.858, 9.771, 9.418], [1.848, 9.763, 7.626], [9.598, 2.102, 0.172], [0.836, 5.974, 4.227], [0.251, 3.163, 4.394], [1.405, 0.487, 4.597], [1.298, 3.365, 9.522], [8.83, 4.958, 3.348], [7.972, 3.98, 6.028], [8.349, 6.794, 5.385], [3.355, 1.356, 9.052], [1.294, 8.395, 0.217], [7.018, 0.299, 9.952], [5.828, 1.841, 7.214]], "Hf": [[3.714, 7.475, 2.333], [1.367, 5.127, 1.379], [7.379, 4.665, 0.535], [6.739, 2.157, 2.131], [5.179, 8.965, 8.588]], "O": [[1.464, 3.415, 7.673], [7.818, 3.845, 2.372], [8.532, 6.031, 1.692], [7.365, 5.37, 4.552], [7.986, 2.869, 0.087], [5.921, 0.866, 0.773], [7.134, 7.923, 4.573], [8.748, 0.451, 10.21], [1.902, 6.531, 2.906], [0.021, 2.114, 9.176], [8.383, 10.271, 5.5], [2.187, 4.863, 9.957], [3.733, 5.805, 1.177], [8.25, 0.957, 2.554], [5.057, 8.961, 1.748], [0.243, 3.626, 0.527], [5.348, 4.872, 9.078], [2.681, 8.684, 1.142], [8.763, 2.806, 7.154], [9.215, 7.867, 6.567], [4.27, 7.494, 9.548], [3.011, 1.463, 5.233], [1.734, 6.865, 5.599], [0.39, 5.92, 7.927], [9.63, 6.442, 4.239], [1.051, 9.575, 6.012], [2.858, 9.772, 4.205], [6.312, 3.427, 6.58], [5.875, 6.842, 2.551], [3.284, 5.776, 7.834], [0.457, 6.806, 0.476], [5.229, 2.123, 3.427], [3.407, 4.034, 6.161], [1.221, 1.974, 3.423], [5.45, 6.025, 6.261], [10.268, 9.131, 0.711], [8.302, 5.587, 6.817], [9.138, 8.151, 9.231], [6.576, 9.097, 9.895], [6.391, 0.756, 8.402], [4.169, 7.556, 4.39], [4.234, 2.365, 7.876], [3.346, 8.919, 7.109], [0.086, 10.092, 3.62], [9.861, 0.004, 7.742], [0.16, 4.567, 2.988], [5.873, 9.954, 3.82], [6.253, 8.703, 6.958], [2.479, 2.197, 10.261], [0.206, 1.112, 1.242], [4.624, 4.885, 3.713], [2.197, 0.956, 7.76], [5.611, 3.782, 1.147], [3.315, 0.795, 1.986], [1.156, 9.186, 9.128], [8.216, 8.69, 1.883], [1.043, 4.514, 5.286], [5.518, 0.726, 5.863], [8.412, 5.911, 9.72], [3.99, 10.365, 9.672], [0.479, 1.772, 5.68], [9.043, 3.594, 4.652], [2.675, 3.623, 2.03]], "Ti": [[6.613, 8.513, 2.746], [9.116, 7.382, 0.561], [9.236, 6.572, 8.101], [9.608, 10.305, 2.179], [4.441, 0.758, 4.289], [10.198, 1.896, 7.385], [1.932, 1.905, 1.708], [5.64, 6.123, 4.414], [6.734, 9.662, 5.532], [3.877, 5.764, 9.638], [1.785, 5.232, 6.864], [4.841, 4.646, 7.156], [2.846, 8.342, 5.419]]}}, "structure_relaxed_by_dft": {"cubic_cell_side_angstrom": 10.477, "positions_angstrom": {"Al": [[4.298, 10.249, 0.937], [9.724, 9.508, 6.242], [2.722, 2.43, 6.684], [4.259, 4.299, 2.106], [9.857, 9.774, 9.398], [1.857, 9.753, 7.606], [9.56, 2.093, 0.186], [0.842, 5.952, 4.214], [0.246, 3.14, 4.388], [1.407, 0.478, 4.593], [1.275, 3.339, 9.505], [8.818, 4.942, 3.338], [7.956, 3.981, 6.022], [8.34, 6.796, 5.368], [3.366, 1.359, 9.045], [1.337, 8.409, 0.217], [6.987, 0.267, 9.949], [5.82, 1.828, 7.201]], "Hf": [[3.721, 7.453, 2.331], [1.349, 5.121, 1.361], [7.38, 4.661, 0.542], [6.71, 2.145, 2.098], [5.168, 8.943, 8.562]], "O": [[1.433, 3.395, 7.662], [7.813, 3.827, 2.365], [8.56, 6.011, 1.68], [7.354, 5.367, 4.527], [7.938, 2.837, 0.098], [5.879, 0.827, 0.778], [7.132, 7.921, 4.558], [8.72, 0.431, 10.213], [1.894, 6.534, 2.893], [0.029, 2.051, 9.184], [8.354, 10.286, 5.494], [2.185, 4.82, 9.934], [3.707, 5.793, 1.172], [8.228, 0.949, 2.543], [5.07, 8.912, 1.737], [0.194, 3.644, 0.497], [5.334, 4.876, 9.05], [2.722, 8.752, 1.147], [8.763, 2.853, 7.189], [9.202, 7.87, 6.551], [4.217, 7.496, 9.545], [3.002, 1.452, 5.224], [1.737, 6.835, 5.591], [0.375, 5.894, 7.917], [9.621, 6.426, 4.229], [1.053, 9.56, 6.005], [2.843, 9.739, 4.185], [6.307, 3.412, 6.561], [5.869, 6.811, 2.542], [3.269, 5.785, 7.811], [0.51, 6.816, 0.458], [5.232, 2.155, 3.438], [3.384, 4.032, 6.162], [1.219, 1.965, 3.424], [5.443, 6.012, 6.25], [10.28, 9.123, 0.712], [8.276, 5.594, 6.793], [9.147, 8.146, 9.215], [6.569, 9.038, 9.866], [6.368, 0.727, 8.388], [4.182, 7.557, 4.38], [4.234, 2.372, 7.867], [3.355, 8.914, 7.083], [0.079, 10.065, 3.628], [9.839, 0.013, 7.729], [0.17, 4.542, 2.979], [5.856, 9.944, 3.794], [6.235, 8.666, 6.923], [2.456, 2.17, 10.254], [0.205, 1.124, 1.256], [4.564, 4.906, 3.701], [2.207, 0.962, 7.751], [5.601, 3.789, 1.143], [3.345, 0.804, 2.041], [1.171, 9.184, 9.109], [8.22, 8.667, 1.869], [1.043, 4.489, 5.273], [5.495, 0.727, 5.844], [8.382, 5.918, 9.696], [3.978, 10.333, 9.648], [0.469, 1.751, 5.675], [9.025, 3.581, 4.652], [2.658, 3.611, 2.016]], "Ti": [[6.615, 8.492, 2.736], [9.132, 7.379, 0.55], [9.211, 6.57, 8.081], [9.587, 10.285, 2.181], [4.432, 0.769, 4.246], [10.189, 1.916, 7.386], [1.943, 1.89, 1.718], [5.629, 6.105, 4.404], [6.71, 9.657, 5.519], [3.848, 5.758, 9.606], [1.777, 5.226, 6.843], [4.837, 4.635, 7.152], [2.847, 8.325, 5.401]]}}, "run_times": ["melt and quench on the learned potential PET-MAD-S 1.6 (with VASP's single points, to correct its pressure), 6 runs (96 to 101 atoms): 5,186 to 7,760 s each on 4 vCPUs (AMD EPYC, Intel Xeon).", "r²SCAN+rVV10 relaxation in VASP, 6 runs (96 to 101 atoms): 237 to 1,287 s each on 16 vCPUs (AMD EPYC, Intel Xeon).", "r²SCAN response to a field in VASP, 4 runs (99 to 101 atoms): 1,032 to 1,773 s each on 16 vCPUs (AMD EPYC, Intel Xeon).", "r²SCAN+rVV10 force constants in VASP, 4 runs (99 to 101 atoms): 838 to 1,122 s each on 16 vCPUs (AMD EPYC, Intel Xeon).", "r²SCAN+rVV10 elastic constants in VASP, 6 runs (96 to 101 atoms): 848 to 3,186 s each on 16 vCPUs (AMD EPYC, Intel Xeon).", "HSE06 levels in VASP, 4 runs (99 to 101 atoms): 119 to 314 s each on 16 vCPUs (AMD EPYC).", "r²SCAN optical spectrum in VASP, 4 runs (99 to 101 atoms): 516 to 871 s each on 16 vCPUs (AMD EPYC, Intel Xeon)."]}